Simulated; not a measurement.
{"formula": "Ba7SrAu3", "space_group": "Cm", "property": "plasma frequency and Fermi velocity", "method": {"name": "r²SCAN+rVV10", "program": "The DFT code and BoltzTraP2 26.3.1", "known_error": "In our tests on 28 metals, its plasma frequencies missed the measured ones by 13% in the median and were mostly too high, most of all in the magnets Fe and FeSn, at 1.7 and 2.6 times the measured."}, "notes": ["BoltzTraP2 interpolated the bands from 271 irreducible k-points. The sums over the Fermi surface are at 300 K, without spin–orbit coupling. The plasma frequency is Drude's, unscreened. All electrons are taken to have one mean free path λ, which isn't calculated. Correlations that make electrons heavier are left out.", "These are the figures of the magnetic order that is given, and can change much with that order."], "caution": "The crystal's structure or ground state is in some doubt; see the notes after the results.", "structure": {"cell": {"a": 15.038, "b": 9.28, "c": 10.989, "beta": 133.14}, "sites": [["Ba", "2a", 0, 0, 0], ["Ba", "2a", 0.0963, 0, 0.6775], ["Ba", "2a", 0.5013, 0, 0.0038], ["Ba", "4b", 0.2588, 0.2548, 0.5105], ["Ba", "4b", 0.3434, 0.2443, 0.1706], ["Sr", "2a", 0.6007, 0, 0.6715], ["Au", "2a", 0.5513, 0, 0.3432], ["Au", "4b", 0.2961, 0.2523, 0.8367]], "relaxed_in": "r²SCAN+rVV10", "starting_structure": "a calculated one from the Alexandria database"}, "values": {"plasma_frequency_eV": 1.92, "rms_fermi_velocity_1e5_m_per_s": 3.24, "resistivity_times_mean_free_path_1e-16_ohm_m2": 45.7, "lowest_plasma_frequency_eV": 1.82, "highest_plasma_frequency_eV": 2.08, "resistivity_times_mean_free_path_along_best_axis_1e-16_ohm_m2": 39.8, "resistivity_times_mean_free_path_along_worst_axis_1e-16_ohm_m2": 50.3, "spin_polarisation_of_current_percent": -18}, "ground_state": {"method": "r²SCAN+rVV10", "program": "dft", "energy_above_hull_meV_per_atom": 19, "magnetic_order": "ferromagnetic", "kind_of_order_is_decided_in_this_method": false}, "notes_on_the_results": {"notes": ["The plasma frequency is 2.08 eV at 20° from the normal to the bc plane, 1.86 at 20° from c and 1.82 along b, with a root mean square of 1.92.", "The resistivity times λ is 39.8 × 10⁻¹⁶ Ω m² at 21° from the normal to the ab plane, 48.3 along b and 50.3 along [10−1], with a harmonic mean of 45.7.", "The mean plasma frequency is 1.23 eV for the majority spin and 1.47 eV for the minority spin, which add in squares. In these sums the two spins have 0.34 and 0.34 states per eV and atom, with root-mean-square velocities of 2.95 and 3.50 × 10⁵ m/s. With one relaxation time, the current's spin polarisation is 18%, in favour of the minority spin.", "The remaining notes are on the crystal's structure and ground state.", "The magnetic order is undecided, since no order with opposed spins was tried. DFT often gives a metal weak moments that the real one lacks, so this one's may not be real."]}, "run_times": {"this_property": ["r²SCAN+rVV10 single point with band energies, 5 runs (11 atoms, 180 k-points, spin-polarised): from 3.2 min (bands at 40 k-points) to 4.6 min (bands at 320 k-points) on 16 vCPUs (AMD EPYC), summing to 20 min.", "BoltzTraP2, band interpolation and Boltzmann transport, 3 runs (11 atoms): from 4 s (15 bands, 40 irreducible k-points) to 5 s (16 bands, 271 irreducible k-points) on 4 vCPUs (AMD EPYC), summing to 13 s.", "Together these used 5.2 vCPU-hours."]}}